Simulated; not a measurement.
{"formula": "Y3Mg3CuGa2", "space_group": "P-62m", "property": "optical response and colour of a metal", "method": {"name": "r²SCAN", "program": "dft", "known_error": "In our tests on 21 metals, its reflectance near 633 nm missed the measured one by 4 percentage points in the median, but by 19 to 28 in copper, TiN and AuAl₂, and in an earlier test by 38 in VN."}, "notes": ["The spectrum is that of independent particles, without local fields or spin–orbit coupling. The free electrons' damping isn't calculated, but taken as 0.1 eV. The transitions between bands are smeared by 0.1 eV, and their lifetimes, which would smooth peaks and dips, are left out.", "A reflectance is a flat surface's at normal incidence, and the colour is that of its mirror reflection in daylight. They and ε are means over polarisations. The film is free-standing and has that mean ε, and the sunlight is AM1.5G. The sphere is far smaller than the wavelength, and a value for a range is a mean over photon energy. The dip is the lowest clear local minimum from 390 to 750 nm, and its place is only rough.", "The lowest plasmon is taken as the first energy at which ε₁ rises through zero with an ε₂ under 2, or under 5 if that zero is sharp. The strongest peak of energy loss can lie far higher. Over 8 eV ε₁ often grazes zero, so the plasmon can be many eV wide, and another zero could have counted. Its energy hasn't been tested against measurement."], "values": {"unscreened_plasma_energy_of_free_electrons_eV": 3.13, "least_unscreened_plasma_energy_over_polarisations_eV": 1.91, "polarisation_of_plasmon_and_onset": "along c", "lowest_plasmon_eV": 12.9, "interband_onset_eV": null, "reflectance_percent": {"450 nm": 56, "550 nm": 63, "633 nm": 58, "650 nm": 59}, "permittivity_at_633_nm": {"ε1": -4.3, "ε2": 22}, "dip_in_reflectance": {"wavelength_nm": 610, "reflectance_percent": 57}, "interband_ε2": {"0.5 eV": 57, "0.75 eV": 38, "1 eV": 31, "1.25 eV": 29, "1.5 eV": 27, "2 eV": 22, "3 eV": 8.5, "5 eV": 7.5}, "plasmonic_quality_−ε1/ε2_at_633_nm": 0.19, "colour_CIELAB": {"L*": 83, "a*": -6, "b*": 4, "C*": 8}, "sunlight_absorbed_by_an_opaque_piece_percent": 40, "daylight_through_a_10_nm_film_percent": 22, "width_of_hyperbolic_range_eV": 0.0, "absorption_of_a_small_sphere_in_water_um2_per_um3": {"400 to 700 nm": 20, "700 to 1350 nm": 5.4}, "mean_interband_ε2_from_800_to_2500_nm": 34}, "structure": {"cell": {"a": 7.3, "c": 4.304}, "sites": [["Y", "3f", 0.4147, 0, 0], ["Mg", "3g", 0.7593, 0, 0.5], ["Cu", "1a", 0, 0, 0], ["Ga", "2d", "1/3", "2/3", 0.5]], "relaxed_in": "r²SCAN", "starting_structure": "a calculated one from the Open Quantum Materials Database"}, "ground_state": {"method": "r²SCAN", "program": "dft", "energy_above_hull_meV_per_atom": 0, "magnetic_order": "none"}, "notes_on_the_results": {"notes": ["The free electrons' plasma energy is 3.13 eV (1.9 across c and 4.7 along c). The plasmon is given for light polarised along c, where the crystal conducts best. That polarisation's ε₁ first rises through zero at 2.05 eV, but with an ε₂ of 10 that is too damped to count as a plasmon. The lowest zero that is sharp, or has little loss, is the plasmon at 12.90 eV.", "For light polarised along c, the ε₂ of the transitions between bands is already over 1 at 0.3 eV, the lowest energy that is looked at, so no onset is given. A clear window, in which it stays under 1 just above the plasmon, is looked for only where the plasmon lies under 5 eV.", "At 633 nm, by axis, ε is −5.1 + 28i across c and −2.6 + 11i along c. Depending on the polarisation, it reflects 62% across c and 49% along c, a contrast of 13 points.", "The absorption of a small sphere of it in water has no strong, clear peak between 0.5 and 5 eV, but rises to 70 μm² per μm³ by 5 eV. The sphere's plasmon needs ε₁ near −3.5 and a small ε₂.", "From 0.3 eV, the lowest energy that is looked at, to 1.64 eV, ε₁ is negative for one polarisation and positive for another, and that is the widest of several such stretches. But to count as hyperbolic it has to be larger in size than ε₂ in both, and no such range is 0.05 eV wide. Within that stretch it comes nearest at 1.02 eV, where ε is 11 + 36i across c and −16 + 24i along c."]}, "run_times": {"this_property": ["r²SCAN single point with independent-particle optics (9 atoms, 360 k-points, 72 empty bands, k·p interpolation between the k-points): 34 min on 4 vCPUs (AMD EPYC)."]}}